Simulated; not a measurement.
{"fragment": "CF3C(O)2CC(CF3)O", "formula": "C5O3F6", "face": "Rh(100)", "about": "Part of a network of reactions for the thermal atomic layer deposition of Rh on itself. The slab was cut from the crystal at rev-vdW-DF2's lattice (a = 3.811 Å), and is 7.6 Å thick, with its lowest 60% of atoms held. In rev-vdW-DF2 its surface energy is 14% above that of the lowest face that was tried, (111). In rev-vdW-DF2's tests of this slab with Cl, CO and an adatom, a finer k-mesh than the energies' moved an energy of adsorption by up to 0.01 eV (0.6%), a wider cell (where the site was the same) by 0.007 eV (0.4%), and more held layers by 0.02 eV (1.1%), where the percentages are of those energies' mean size.", "method": "Plane-wave PAW DFT. rev-vdW-DF2 made the structures and vibrations, from starts that learned potentials proposed, and r²SCAN+rVV10, optB88-vdW and RPBE are single points on those structures. optB88-vdW is close kin to rev-vdW-DF2, so their agreement shows little, and RPBE has no dispersion, so it binds large fragments too weakly. A star marks what is adsorbed. Each fragment is alone in its cell on a clean face, where a film that grows is crowded and rough. Energies are electronic, with no zero-point energy unless they say so. The slab is Rh125, with its lowest 75 atoms held, in a cell of 1.82 nm² by 25 Å, with a dipole correction. Its k-mesh is 2×2 shifted for structures and 3×3 shifted for energies, which are extrapolated from a Gaussian smearing of 0.2 eV. Each energy had a search for lower electronic states. rev-vdW-DF2's also tested for a magnet, and the other methods have spin only where it found one. Free molecules and solids were relaxed in rev-vdW-DF2 too, in cells and meshes of their own, and each method has one cutoff for them and the slab. Atoms count as bonded within 1.22 times the sum of their covalent radii plus 0.1 Å, and hollows of different stacking aren't told apart. Wavenumbers are with the slab held still, so by the reduced mass the stretch of a bond to one of its atoms is too low, by up to about half where that atom is much the lighter.", "search": "The learned potential PET-MAD relaxed 112 starts, which were made by docking it at random sites. It then tried 96 changes to the lowest. Another learned potential relaxed 144 more starts. DFT relaxed 4 of the proposed structures.", "known_errors": ["Against 9 binding energies of H, O and small molecules on Ru, Rh and Ir, derived from measurements, the mean absolute error was 0.33 eV (29% of the mean size) in rev-vdW-DF2, 0.49 (43%) in r²SCAN+rVV10, 0.33 (29%) in optB88-vdW and 0.29 (25%) in RPBE. In rev-vdW-DF2, all of them were too strong. RPBE's error is mostly that of NH₃ and two alkanes, which it binds too weakly or not at all. In rev-vdW-DF2, 7 differences between them of over 0.2 eV (0.61 on average) were 25% off, and 100% had the right sign. So rev-vdW-DF2 missed our pass mark (0.2 eV and 25%, with differences under 50% off and 85% right in sign). Trends between faces are barely tested. No measured case had a halogen, a precursor or a large ligand, or was on Mo or a compound.", "A random 75 early fragments were searched again, about three times as hard and from another seed. In rev-vdW-DF2 that found a state over 0.1 eV lower (3% of a mean formation energy) in 6 of them, by at most 0.8 eV. The larger ones among them had had about 50 to 65 starts on PET-MAD, where later ones have 112."], "first_starts_that_became_something_else_on_PET-MAD": {"CF3C(O)CC(CF3)O* + O*": 25, "CF3C(O)C(O)C(CF3)O*": 11, "cyclo[C(C(CF3)(O))C(CF3)(O)O]*": 5}, "formation_energy_eV": {"reaction": "3 H2O(g) + 5 CH4(g) + 6 HF(g) → CF3C(O)2CC(CF3)O* + 16 H2(g)", "rev-vdW-DF2": 9.24, "r²SCAN+rVV10": 9.47, "optB88-vdW": 8.91, "RPBE": 13.0, "range": "4.09 eV, 40% of their mean size (0.56 eV without RPBE)", "signs": "agree"}, "in_rev-vdW-DF2": {"bonded": "O to 2 Rh (×2); C to 2 Rh (×2); O to 1 Rh", "bonds_to_the_slab_Å": {"O1–Rh(s)": [2.08, 2.19], "C2–Rh(s)": [2.39, 2.53], "C3–Rh(s)": [2.02, 2.03], "O5–Rh(s)": [2.02, 2.09], "O6–Rh(s)": [2.04]}, "own_bonds_Å": {"O1–C2": 1.35, "C2–C3": 1.42, "C3–C4": 1.54, "C4–O5": 1.49, "C4–O6": 1.34, "C4–C7": 1.56, "C7–F8": 1.34, "C7–F9": 1.35, "C7–F10": 1.35, "C2–C11": 1.53, "C11–F12": 1.35, "C11–F13": 1.35, "C11–F14": 1.36}, "bader_charge_e": -1.57, "bader_charges_e": {"O1": -0.98, "C2": 0.56, "C3": -0.2, "C4": 1.04, "O5": -0.83, "O6": -1.0, "C7": 1.78, "F8": -0.62, "F9": -0.62, "F10": -0.62, "C11": 1.78, "F12": -0.61, "F13": -0.63, "F14": -0.63}, "work_function_eV": {"clean": 5.37, "with_it": 5.82}, "d_band_centre_of_the_bonded_atoms_when_clean_eV": -1.69, "largest_move_of_a_slab_atom_Å": 0.21, "wavenumbers_cm-1": "50 58 62 64 83 111 129 152 173 191 193 255 278 327 361 373 408 453 465 473 483 515 532 555 563 612 650 671 693 745 759 832 998 1068 1080 1095 1110 1125 1135 1189 1221 1338", "poses_and_their_eV_above_it_on_the_structures_mesh": [["O to 2 Rh (×2); C to 2 Rh (×2); O to 1 Rh", 0.0], ["O to 2 Rh (×3); C to 1 Rh; C to 2 Rh", 0.07], ["O to 2 Rh; C to 1 Rh; C to 2 Rh; O to 1 Rh (×2)", 0.29]], "structure_Å": "O1 0.00 0.00 1.64; C2 -0.54 1.19 1.96; C3 0.07 2.42 1.57; C4 0.31 3.78 2.25; O5 1.62 4.04 1.58; O6 -0.60 4.74 2.01; C7 0.68 3.77 3.76; F8 -0.42 3.67 4.54; F9 1.32 4.91 4.09; F10 1.49 2.73 4.04; C11 -1.56 1.07 3.10; F12 -0.92 0.87 4.27; F13 -2.32 2.18 3.21; F14 -2.39 0.01 2.92; Rh(s) 1.53 -0.20 0.07; Rh(s) -1.30 -0.26 0.03; Rh(s) -1.29 2.44 0.07; Rh(s) 1.56 2.47 0.20; Rh(s) 1.55 5.31 0.02; Rh(s) -1.19 5.17 0.11"}, "run_times": ["a search for a fragment's poses with the learned potential PET-MAD (139 atoms): 1,555 s on 16 vCPUs (AMD EPYC).", "relaxations with a learned potential, and not DFT (139 atoms): 38 s on one shared H100.", "rev-vdW-DF2 relaxation of a slab, 5 runs (125 to 139 atoms): 194 to 324 s each on 16 vCPUs (AMD EPYC, Intel Xeon).", "a run of the DFT code that needed more memory, 3 runs (125 to 139 atoms): 268 to 912 s each on 16 vCPUs (AMD EPYC, Intel Xeon).", "rev-vdW-DF2 single point on a slab, with a search for lower electronic states, 3 runs (125 to 139 atoms): 402 to 1,073 s each on 32 vCPUs (AMD EPYC, Intel Xeon).", "r²SCAN+rVV10 single point on a slab, with a search for lower electronic states, 2 runs (125 to 139 atoms): 561 to 807 s each on 16 vCPUs (Intel Xeon).", "optB88-vdW single point on a slab, with a search for lower electronic states, 2 runs (125 to 139 atoms): 151 to 232 s each on 16 vCPUs (AMD EPYC).", "RPBE single point on a slab, with a search for lower electronic states, 2 runs (125 to 139 atoms): 217 to 285 s each on 16 vCPUs (AMD EPYC, Intel Xeon).", "rev-vdW-DF2 single point on a slab, with a search for lower electronic states (125 atoms): 210 s on 16 vCPUs (Intel Xeon).", "rev-vdW-DF2 force constants of an adsorbate by finite differences in the DFT code, 3 runs (139 atoms): 1,206 to 2,345 s each on 16 vCPUs (AMD EPYC, Intel Xeon)."]}